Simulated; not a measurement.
{"molecule": "SiMe3(SMe)", "what": "How (methanethiolato)trimethylsilane ionises, takes up an electron and breaks into ions, in the gas", "formula": "C4H12SSi", "ligands": {"Me": "methyl", "SMe": "methanethiolato"}, "about": "Each species is calculated as one molecule in vacuum, in its lowest form found. Molecules are chosen to fill series, and some have never been made.", "series": ["The ions of MMe3(SMe), in the gas", "The ions of Si(SMe)X3, in the gas", "The ions of SiMe3X, in the gas", "Ions by the loss of Me from MMe3(SMe), in the gas", "Ions by the loss of X from Si(SMe)X3, in the gas", "Ions by the loss of Me from SiMe3X, in the gas", "Ions by the loss of SMe from MMe3(SMe), in the gas", "Ions by the loss of SMe from Si(SMe)X3, in the gas", "Ions by the loss of X from SiMe3X, in the gas"], "method": {"program": "PySCF 2.15.1, with density fitting. Our own code converges most of its orbitals, by direct minimisation, moves the atoms, and does some of its sums in a faster order.", "structures": "Relaxed in ωB97X-D3(BJ) and def2-TZVP (def2-SVP on C and H past 12 atoms), with core potentials beyond Kr, and with diffuse s and p functions for an anion. Differences of its forces gave the harmonic vibrations. Hirshfeld's charges and spins rest on spherical, spin-restricted Hartree–Fock atoms in their ground configurations, with fractional fillings.", "search": "A neutral's shapes, conformers and spins were searched with the learned potential OrbMol-v2, and then with DFT. Each ion was relaxed in its likely spins, first in def2-SVP, from the neutral's structure, from forms that the potential proposed and, with up to 8 atoms, from stretched and bent ones. SMe⁺ also started with a hydrogen moved on to the radical's N, O or S. An ion is given in the lowest form that any start reached, even if its bonds changed. Other isomers weren't searched for, and may lie lower.", "energies": "Differences of single points on those structures, with all electrons and scalar relativity (X2C), in x2c-TZVPPall with diffuse s, p and d functions (on H, x2c-TZVPall with a diffuse s). Each electronic state is the lowest found in ωB97X-D3(BJ), and the other methods start from it. Open shells are unrestricted, and so is a singlet where that was found to lower it. The main method is ωB97M-V, whose VV10 term is added after convergence, and B2GP-PLYP is a double hybrid. Each species has the spin that is lowest in ωB97M-V, unless all three other functionals put another lower. PBE0, and r²SCAN more so, tend to spread a hole or an extra electron too widely, which makes such ions too stable. An anion counts only if it holds its electron, in ωB97M-V and at its own structure, since the energy of one that doesn't depends on the basis.", "CCSD(T)": "On BHandHLYP's determinant of the same state, in x2c-QZVPPall with diffuse s to f functions (on H, x2c-TZVPPall with diffuse s and p). The empty orbitals are cut to the natural ones with fillings over about 10⁻⁴, and MP2 adds the rest. The valence is correlated, with the outer core of groups 1 to 12 and the filled d shell of groups 13 and 14. It isn't extrapolated to a complete basis.", "shared_terms": "Every method's value includes the same spin–orbit shift, from two-component X2C with Boettger's screening, in a split-valence basis, with 30% exact and 70% non-collinear Slater exchange, whose spin part is scaled where a transition metal's spin would otherwise change. In tests that scaling itself lowered a state by up to 0.14 eV (2% of an ionisation energy), and which states had it isn't recorded. The shift can also miss much of a degenerate level's lowering, which matters most in small radicals of heavy metals. Adiabatic values and thresholds are for 0 K, with the same unscaled zero-point energies. Vertical ones have none. An affinity is positive where the anion lies below the neutral.", "neutrals_whose_search_was_refined_in_PBE0-D3(BJ)_in_dft": ["SiMe3(SMe)", "CH3", "SiMe3", "SMe"]}, "checks_against_measurements": ["On 58 measured vertical ionisation energies of main-group molecules (all closed-shell, and mostly halides, hydrides and organics), ωB97M-V is off by a mean of 0.14 eV (1.3%), which passes the limit of 3% that was set beforehand, as do its trends. It had no case like this one, so this counts as unchecked.", "On 34 measured adiabatic ionisation energies of main-group molecules (mostly small hydrides, halides and alkyls, and none of Ga, In, Sn or Zn), ωB97M-V is off by a mean of 0.16 eV (1.6%), which passes the limit of 3% that was set beforehand, as do its trends. It had no case like this one, so this counts as unchecked.", "On 16 measured thresholds of dissociative ionisation (of halomethanes, three hydrides and three carbonyls), ωB97M-V is off by a mean of 0.25 eV (2.1%), which passes the limit of 3% that was set beforehand, as do its trends. It had no case like this one, so this counts as unchecked.", "Vertical affinities and the other thresholds have no check of their own."], "check_of_the_search": "120 of these molecules, of up to 25 atoms, were drawn at random and calculated again from other starts, with twice the search. Of 63 main-group ones, 59 kept their ionisation energies and adiabatic affinity within 0.05 eV (about 0.5% of an ionisation energy), and in 1 a value changed by over 0.2 eV or only one search found the ion. Of 57 with a transition metal, 54 kept their ionisation energies and adiabatic affinity within 0.05 eV (about 0.5% of an ionisation energy), and in none a value changed by over 0.2 eV or only one search found the ion.", "check_in_a_second_code": "Psi4 1.11 repeated ωB97M-V's single points for 56 small molecules drawn at random, from its own first guess and with no search for the electronic state. Of 99 adiabatic ionisation energies and affinities, 88 agree within 0.02 eV (about 0.2% of an ionisation energy, or 1% of an affinity), and 9 differ by over 0.1 eV. In 8 of those Psi4's total energies are the higher, as they would be if it stopped in a higher state. The median difference is 0.3 meV. ", "ionisation": {"vertical_ionisation_energy": {"eV": {"ωB97M-V": 8.65, "PBE0-D3(BJ)": 8.47, "r²SCAN-D4": 8.39, "B2GP-PLYP-D3(BJ)": 8.61, "CCSD(T)": 8.74}, "agreement": "They agree on its sign, and span 0.35 eV (4% of ωB97M-V's).", "of_which_eV": {"spin–orbit": 0.0}}, "adiabatic_ionisation_energy": {"eV": {"ωB97M-V": 8.33, "PBE0-D3(BJ)": 8.19, "r²SCAN-D4": 8.15, "B2GP-PLYP-D3(BJ)": 8.3, "CCSD(T)": 8.44}, "agreement": "They agree on its sign, and span 0.29 eV (3% of ωB97M-V's).", "of_which_eV": {"zero-point": -0.03, "spin–orbit": 0.0}}, "the_ion's_relaxation_from_the_neutral's_structure_in_ωB97M-V_eV": -0.29, "the_orbital_that_is_emptied_in_ωB97M-V": {"percent_on": {"S 3p": 84, "C 2p": 8, "H 1s": 5}, "rms_radius_Å": 1.6, "without_that_electron_it_is_a": "doublet"}}, "attachment": {"notes": ["At the neutral's structure, SiMe3(SMe)⁻ isn't bound in these calculations, so no vertical affinity is given.", "No form of SiMe3(SMe)⁻ was found that holds its electron and lies less than 1 eV above SiMe3(SMe), in ωB97X-D3(BJ) and without zero-point energy."]}, "breaking": {"a_threshold_is": "The least energy that an electron has to bring, for two parts at rest in their lowest forms. An ion can appear later than that, since no barrier or rate of breaking is calculated, and attachment happens only at the molecule's resonances, which aren't calculated either. A negative threshold means that the step gives out energy. To break a bond into neutrals or an ion pair, an electron usually has to excite the molecule first, which can take several eV more than the energy given. Only the breaks that are listed were calculated, and another, such as one within a ligand or the loss of H2 or HX, may need less.", "breaks": [{"parts": [{"species": "SiMe2(SMe)", "name": "(methanethiolato)dimethylsilicon", "spins": {"SiMe2(SMe)": "doublet", "SiMe2(SMe)⁺": "singlet", "SiMe2(SMe)⁻": "singlet"}, "in_ωB97M-V_eV": {"adiabatic ionisation energy": 5.9, "adiabatic electron affinity": 1.38}}, {"species": "CH3", "name": "methyl radical", "spins": {"CH3": "doublet", "CH3⁺": "singlet", "CH3⁻": "singlet"}, "in_ωB97M-V_eV": {"adiabatic ionisation energy": 9.74, "adiabatic electron affinity": 0.05}}], "thresholds": [{"bond dissociation energy at 0 K": "SiMe3(SMe) → SiMe2(SMe) + CH3", "eV": {"ωB97M-V": 3.94, "PBE0-D3(BJ)": 3.7, "r²SCAN-D4": 3.52, "B2GP-PLYP-D3(BJ)": 3.76, "CCSD(T)": 3.86}, "agreement": "They agree on its sign, and span 0.42 eV (11% of ωB97M-V's).", "of_which_eV": {"zero-point": -0.21, "spin–orbit": 0.0}}, {"dissociative ionisation": "e⁻ + SiMe3(SMe) → SiMe2(SMe)⁺ + CH3 + 2 e⁻", "eV": {"ωB97M-V": 9.84, "PBE0-D3(BJ)": 9.77, "r²SCAN-D4": 9.62, "B2GP-PLYP-D3(BJ)": 9.75, "CCSD(T)": 9.92}, "agreement": "They agree on its sign, and span 0.30 eV (3% of ωB97M-V's).", "of_which_eV": {"zero-point": -0.2, "spin–orbit": 0.0}, "dissociation_energy_of_SiMe3(SMe)⁺_into_these_in_ωB97M-V_eV": 1.51}, {"dissociative ionisation": "e⁻ + SiMe3(SMe) → SiMe2(SMe) + CH3⁺ + 2 e⁻", "eV": {"ωB97M-V": 13.67, "PBE0-D3(BJ)": 13.69, "r²SCAN-D4": 13.67, "B2GP-PLYP-D3(BJ)": 13.54, "CCSD(T)": 13.66}, "agreement": "They agree on its sign, and span 0.15 eV (1% of ωB97M-V's).", "of_which_eV": {"zero-point": -0.17, "spin–orbit": 0.0}, "dissociation_energy_of_SiMe3(SMe)⁺_into_these_in_ωB97M-V_eV": 5.34}, {"dissociative attachment": "e⁻ + SiMe3(SMe) → SiMe2(SMe)⁻ + CH3", "eV": {"ωB97M-V": 2.56, "PBE0-D3(BJ)": 2.54, "r²SCAN-D4": 2.41, "B2GP-PLYP-D3(BJ)": 2.54, "CCSD(T)": 2.49}, "agreement": "They agree on its sign, and span 0.15 eV (6% of ωB97M-V's).", "of_which_eV": {"zero-point": -0.26, "spin–orbit": 0.0}}, {"dissociative attachment": "e⁻ + SiMe3(SMe) → SiMe2(SMe) + CH3⁻", "eV": {"ωB97M-V": 3.88, "PBE0-D3(BJ)": 3.77, "r²SCAN-D4": 3.65, "B2GP-PLYP-D3(BJ)": 3.81, "CCSD(T)": 3.8}, "agreement": "They agree on its sign, and span 0.23 eV (6% of ωB97M-V's).", "of_which_eV": {"zero-point": -0.24, "spin–orbit": 0.0}}, {"ion pair": "e⁻ + SiMe3(SMe) → SiMe2(SMe)⁺ + CH3⁻ + e⁻", "eV": {"ωB97M-V": 9.79, "PBE0-D3(BJ)": 9.84, "r²SCAN-D4": 9.75, "B2GP-PLYP-D3(BJ)": 9.8, "CCSD(T)": 9.86}, "agreement": "They agree on its sign, and span 0.11 eV (1% of ωB97M-V's).", "of_which_eV": {"zero-point": -0.23, "spin–orbit": 0.0}}]}, {"parts": [{"species": "SiMe3", "name": "trimethylsilyl radical", "spins": {"SiMe3": "doublet", "SiMe3⁺": "singlet", "SiMe3⁻": "singlet"}, "in_ωB97M-V_eV": {"adiabatic ionisation energy": 6.05, "adiabatic electron affinity": 0.92}}, {"species": "SMe", "name": "methanethiyl radical", "spins": {"SMe": "doublet", "SMe⁺": "singlet", "SMe⁻": "singlet"}, "in_ωB97M-V_eV": {"adiabatic ionisation energy, to SMe⁺ (rearranged)": 7.86, "adiabatic electron affinity": 1.8}, "notes": ["SMe⁺ has 1 stretched or broken C–H bond (2.25 Å) and 1 new S–H contact at a bonding distance (1.35 Å).", "In the search's def2-SVP, the lowest form with the neutral's bonds is a triplet 1.2 eV higher, which may not be a minimum."]}], "thresholds": [{"bond dissociation energy at 0 K": "SiMe3(SMe) → SiMe3 + SMe", "eV": {"ωB97M-V": 3.92, "PBE0-D3(BJ)": 3.73, "r²SCAN-D4": 3.65, "B2GP-PLYP-D3(BJ)": 3.81, "CCSD(T)": 3.87}, "agreement": "They agree on its sign, and span 0.27 eV (7% of ωB97M-V's).", "of_which_eV": {"zero-point": -0.14, "spin–orbit": -0.01}}, {"dissociative ionisation": "e⁻ + SiMe3(SMe) → SiMe3⁺ + SMe + 2 e⁻", "eV": {"ωB97M-V": 9.97, "PBE0-D3(BJ)": 9.97, "r²SCAN-D4": 9.94, "B2GP-PLYP-D3(BJ)": 9.97, "CCSD(T)": 10.13}, "agreement": "They agree on its sign, and span 0.19 eV (2% of ωB97M-V's).", "of_which_eV": {"zero-point": -0.16, "spin–orbit": -0.01}, "dissociation_energy_of_SiMe3(SMe)⁺_into_these_in_ωB97M-V_eV": 1.64}, {"dissociative ionisation": "e⁻ + SiMe3(SMe) → SiMe3 + SMe⁺ (rearranged) + 2 e⁻", "eV": {"ωB97M-V": 11.78, "PBE0-D3(BJ)": 11.74, "r²SCAN-D4": 11.63, "B2GP-PLYP-D3(BJ)": 11.71, "CCSD(T)": 11.75}, "agreement": "They agree on its sign, and span 0.15 eV (1% of ωB97M-V's).", "of_which_eV": {"zero-point": -0.15, "spin–orbit": 0.0}, "dissociation_energy_of_SiMe3(SMe)⁺_into_these_in_ωB97M-V_eV": 3.45}, {"dissociative attachment": "e⁻ + SiMe3(SMe) → SiMe3⁻ + SMe", "eV": {"ωB97M-V": 3.0, "PBE0-D3(BJ)": 3.02, "r²SCAN-D4": 2.96, "B2GP-PLYP-D3(BJ)": 3.04, "CCSD(T)": 2.96}, "agreement": "They agree on its sign, and span 0.08 eV (3% of ωB97M-V's).", "of_which_eV": {"zero-point": -0.19, "spin–orbit": -0.01}}, {"dissociative attachment": "e⁻ + SiMe3(SMe) → SiMe3 + SMe⁻", "eV": {"ωB97M-V": 2.12, "PBE0-D3(BJ)": 2.04, "r²SCAN-D4": 1.95, "B2GP-PLYP-D3(BJ)": 2.08, "CCSD(T)": 2.07}, "agreement": "They agree on its sign, and span 0.17 eV (8% of ωB97M-V's).", "of_which_eV": {"zero-point": -0.13, "spin–orbit": 0.0}}, {"ion pair": "e⁻ + SiMe3(SMe) → SiMe3⁺ + SMe⁻ + e⁻", "eV": {"ωB97M-V": 8.17, "PBE0-D3(BJ)": 8.28, "r²SCAN-D4": 8.24, "B2GP-PLYP-D3(BJ)": 8.25, "CCSD(T)": 8.32}, "agreement": "They agree on its sign, and span 0.15 eV (2% of ωB97M-V's).", "of_which_eV": {"zero-point": -0.14, "spin–orbit": 0.0}}]}], "notes": ["In ωB97M-V the lowest dissociative ionisation here is e⁻ + SiMe3(SMe) → SiMe2(SMe)⁺ + CH3 + 2 e⁻, at 9.84 eV. It's the lowest in the other methods too.", "In ωB97M-V the lowest dissociative attachment here is e⁻ + SiMe3(SMe) → SiMe3 + SMe⁻, at 2.12 eV. It's the lowest in the other methods too."]}, "structures": [{"species": "SiMe3(SMe)", "spin": "singlet", "in_ωB97X-D3(BJ)": {"parts": [{"part": "Si", "count": 1, "Hirshfeld_charge_e": 0.35}, {"part": "Me", "count": 3, "distances_Å": {"Si–C": 1.866}, "Hirshfeld_charge_e": -0.07}, {"part": "SMe", "count": 1, "distances_Å": {"Si–S": 2.138}, "Hirshfeld_charge_e": -0.11}], "angles_degrees": {"C–Si–C": [109, 111], "C–Si–S": [105, 110]}, "zero_point_energy_eV": 4.118, "atoms_Å": "Si 0.000 0.000 0.000; C 1.474 -0.914 -0.689; H 2.291 -0.211 -0.917; H 1.852 -1.654 0.033; H 1.211 -1.444 -1.617; C 0.444 0.882 1.588; H 1.220 1.642 1.400; H 0.830 0.172 2.336; H -0.427 1.397 2.023; C -0.653 1.241 -1.237; H -0.925 0.747 -2.182; H -1.544 1.764 -0.855; H 0.112 2.005 -1.454; C -2.820 -0.511 1.029; S -1.461 -1.516 0.375; H -3.649 -1.192 1.264; H -3.170 0.221 0.289; H -2.525 0.010 1.951"}}, {"species": "SiMe3(SMe)⁺", "spin": "doublet", "⟨S²⟩_in_ωB97M-V": 0.75, "starts_relaxed": {"by the learned potential": 24, "by DFT": 2}, "in_ωB97X-D3(BJ)": {"parts": [{"part": "Si", "count": 1, "Hirshfeld_charge_e": 0.43, "Hirshfeld_spin": 0.03}, {"part": "Me", "count": 3, "distances_Å": {"Si–C": 1.851}, "Hirshfeld_charge_e": 0.01, "Hirshfeld_spin": 0.03}, {"part": "SMe", "count": 1, "distances_Å": {"Si–S": 2.282}, "Hirshfeld_charge_e": 0.53, "Hirshfeld_spin": 0.93}], "angles_degrees": {"C–Si–C": [115, 116], "C–Si–S": [101, 102, 104]}, "zero_point_energy_eV": 4.091, "atoms_Å": "Si 0.000 0.000 0.000; C -1.687 -0.750 -0.140; H -1.631 -1.767 0.288; H -2.013 -0.851 -1.186; H -2.452 -0.199 0.427; C 0.533 0.432 1.718; H -0.253 0.942 2.294; H 1.448 1.043 1.729; H 0.763 -0.511 2.242; C 1.295 -0.757 -1.073; H 1.509 -1.774 -0.705; H 0.962 -0.846 -2.119; H 2.237 -0.189 -1.046; C -1.271 2.930 0.171; S -0.297 2.026 -1.007; H -0.579 3.282 0.957; H -2.029 2.282 0.634; H -1.726 3.796 -0.327"}}], "run_times": ["ωB97X-D3(BJ) relaxations of a neutral species, with its vibrations, and its single points in four functionals and with spin–orbit coupling, and its ions at that structure, its Hartree–Fock orbitals and its dipole in small fields, in PySCF (18 atoms): 377 s on 8 vCPUs (Intel Xeon).", "CCSD(T) in a quadruple-zeta basis, in PySCF, 3 runs (18 atoms): 469 to 1,845 s each on 16 vCPUs (AMD EPYC).", "search over the ions' shapes, conformers and spins, with the learned potential OrbMol-v2, 5 runs (4 to 18 atoms): 24 to 54 s each on 4 vCPUs (AMD EPYC, Intel Xeon).", "ωB97X-D3(BJ) relaxations of a cation, with its vibrations, and its single points in four functionals and with spin–orbit coupling, in PySCF (18 atoms): 579 s on 8 vCPUs (AMD EPYC).", "ωB97X-D3(BJ) relaxations of an anion, in PySCF (18 atoms): 359 s on 8 vCPUs (AMD EPYC).", "search over shapes, conformers and spins, with the learned potential OrbMol-v2 (14 atoms): 21 s on 4 vCPUs (AMD EPYC).", "ωB97X-D3(BJ) relaxations of a neutral species, with its vibrations, and its single points in four functionals and with spin–orbit coupling, and its ions at that structure, its Hartree–Fock orbitals and its dipole in small fields, in PySCF, 4 runs (4 to 14 atoms): 35 to 695 s each on 4 vCPUs (AMD EPYC).", "CCSD(T) in a quadruple-zeta basis, in PySCF, 9 runs (13 to 14 atoms): 74 to 1,005 s each on 8 vCPUs (AMD EPYC, Intel Xeon).", "ωB97X-D3(BJ) relaxations of a cation, with its vibrations, and its single points in four functionals and with spin–orbit coupling, in PySCF, 4 runs (4 to 14 atoms): 17 to 519 s each on 4 vCPUs (AMD EPYC, Intel Xeon).", "ωB97X-D3(BJ) relaxations of an anion, with its vibrations, and its single points in four functionals and with spin–orbit coupling, in PySCF, 4 runs (4 to 14 atoms): 29 to 487 s each on 4 vCPUs (AMD EPYC).", "CCSD(T) in a quadruple-zeta basis, in PySCF, 6 runs (4 to 5 atoms): 9 to 41 s each on 4 vCPUs (AMD EPYC)."]}